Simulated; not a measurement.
{"formula": "KNaZnTe2", "space_group": "C2/c", "property": "refractive index and optical absorption", "method": {"name": "r²SCAN+rVV10 by independent particles, moved to HSE06's gap, without excitons, local fields, phonons or spin–orbit coupling", "program": "dft", "known_error": "In our tests on 54 crystals with direct gaps over 1.2 eV, it missed the refractive index measured below the gap by 3% on average, while Abbe numbers were about a quarter too high, and absorption near the edge was often only half the measured."}, "notes": ["If p, d or f levels of Te form a band edge, spin–orbit coupling mixes them, which can shrink the spread between polarisations.", "The onsets share the error of HSE06's gap. In our tests on 150 semiconductors to which it gave 1 to 4 eV, HSE06 missed the measured gap by 0.3 eV on average, and was up to about 1 eV too narrow in ionic ones.", "The remaining notes are on the crystal's structure and ground state.", "The gap in r²SCAN+rVV10 is typically 20 to 30% too narrow, by our tests.", "With spin–orbit coupling a gap in r²SCAN+rVV10 is usually too narrow, so it needn't be nearer the real one than the gap without."], "caution": "Some of these results are doubtful; see the notes after them.", "values": {"refractive_index_at_long_wavelengths": 2.26, "electronic_permittivity": 5.1, "refractive_index_at_589_nm": 2.44, "refractive_index_at_589_nm_by_polarisation": {"along b": 2.39, "nearly perpendicular to the bc plane": 2.41, "at 4° from c": 2.52}, "birefringence_at_long_wavelengths": 0.13, "birefringence_at_589_nm": 0.135, "abbe_number": null, "onset_of_direct_absorption_at_1_per_μm_eV": 2.82, "onset_above_band_gap_eV": 0.15, "onset_of_direct_absorption_at_10_per_μm_eV": 3.31, "direct_absorption_at_589_nm_per_μm": 0, "efficiency_of_an_ideal_solar_cell_0.5_μm_thick_by_direct_absorption_percent": 7.1}, "structure": {"cell": {"a": 9.642, "b": 11.897, "c": 7.309, "beta": 127.29}, "sites": [["K", "4e", 0, 0.1285, 0.25], ["Na", "4e", 0, 0.7679, 0.25], ["Zn", "4e", 0, 0.4978, 0.25], ["Te", "8f", 0.192, 0.3902, 0.1583]], "relaxed_in": "r²SCAN+rVV10", "starting_structure": "a calculated one, made by putting other elements into a structure from the Materials Project or the Crystallography Open Database and relaxing it with the learned potential PET-OMat"}, "ground_state": {"method": "r²SCAN+rVV10", "program": "dft", "energy_above_hull_meV_per_atom": 50, "magnetic_order": "none"}, "notes_on_the_results": {"notes": ["Every transition is moved up by 0.35 eV, which makes the least direct gap 2.67 eV, as in HSE06. That is also its band gap.", "The transition across r²SCAN+rVV10's least direct gap, at Γ, is allowed: its Kane energy 2|p|²/m is 2.67 eV, as a mean over polarisations.", "Some polarisation reaches 1 per μm at 2.70 eV, and at 3.14 eV all of them do, a spread of 0.45 eV. The first polarisation lies along b and the last at 14° from c, 90° apart.", "Up to 10 eV, the mean ε₂, smoothed by 0.1 eV, has a peak of 10 at 5.1 eV.", "The mean index rises by 0.1764 from 656 to 486 nm, for an Abbe number of 8.2, which doesn't count, since the crystal absorbs at or near those wavelengths.", "Sunlight (AM1.5G) offers 4.3 mA/cm² above the band gap of 2.67 eV, of which a film 500 nm thick on a mirror, with no reflection at its front, absorbs 3.3. With only the radiative loss of a perfect absorber with that gap, a film's efficiency would be 7.1%.", "Spin–orbit coupling, which is left out, narrows the least direct gap by 0.19 eV, and may move the onsets by as much."]}, "run_times": {"this_property": ["HSE06 single point with band energies (10 atoms, 36 k-points, bands at 5 k-points): 30 s on 16 vCPUs (Intel Xeon).", "r²SCAN+rVV10 single point with independent-particle optics (10 atoms, 60 k-points, 120 bands, k·p interpolation between the k-points): 48 s on 4 vCPUs (Intel Xeon).", "r²SCAN+rVV10 single point with independent-particle optics (10 atoms, 60 k-points, 1 k-point for the optics, 21 empty bands): 56 s on 4 vCPUs (Intel Xeon).", "Together these used 15 vCPU-minutes."]}}